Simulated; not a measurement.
{"formula": "YScO3", "space_group": "R-3", "property": "band gap under pressure", "method": {"name": "r²SCAN, from cells of slightly less and more volume with the shape and atoms relaxed, at 0 K", "program": "dft", "known_error": "In our tests of r²SCAN on nine mostly stiff crystals without moments, the gap's dE/d ln V was on average 1.0 eV from the measured one and its dE/dP 7 meV per GPa, though a soft crystal's error per GPa can be many times that."}, "notes": ["The remaining notes are on the crystal's structure and ground state.", "The gap in r²SCAN is typically 20 to 30% too narrow, by our tests."], "caution": "The crystal's structure or ground state is in some doubt; see the notes after the results.", "values": {"gap_slope_with_pressure_meV_per_GPa": 12.0, "gap_slope_with_log_volume_eV": -1.95, "least_direct_gap_slope_with_log_volume_eV": -2.68, "hydrostatic_bulk_modulus_GPa": 163}, "structure": {"cell": {"a": 5.542, "c": 14.709}, "sites": [["Y", "6c", 0, 0, 0.1376], ["Sc", "6c", 0, 0, 0.3521], ["O", "18f", 0.0211, 0.3056, 0.253]], "relaxed_in": "r²SCAN", "starting_structure": "a calculated one from the Open Quantum Materials Database"}, "ground_state": {"method": "r²SCAN", "program": "dft", "energy_above_hull_meV_per_atom": 61, "band_gap_eV": 5.01, "magnetic_order": "none"}, "notes_on_the_results": {"notes": ["With 2% less and more volume (steps of 0.02 in ln V), and the shape and atoms relaxed, the pressure changes by +3.37 and −3.14 GPa, which is a bulk modulus of 163 GPa. Each 1% of volume changes a by 0.26% and c by 0.48%.", "The r²SCAN gap changes by +36 meV when squeezed and by −42 meV when stretched, so dE/d ln V is −1.95 eV and dE/dP is 12.0 meV per GPa.", "The least direct gap changes by +51 meV when squeezed and by −56 meV when stretched, so its dE/d ln V is −2.68 eV and its dE/dP is 16.5 meV per GPa.", "The remaining notes are on the crystal's structure and ground state.", "Another structure of this formula, one from the Materials Project in space group Pnma, lies 46 meV per atom below the crystal."]}, "run_times": {"this_property": ["r²SCAN relaxation in a fixed cell, 5 runs (10 atoms, 7×7×7 k-mesh): from 6 s (1 step) to 10 s (5 steps) on 16 vCPUs (AMD EPYC), summing to 39 s.", "r²SCAN single point with band energies, 3 runs (10 atoms, 4×4×4 k-mesh, bands at 57 k-points): 8 s each on 4 vCPUs (AMD EPYC), summing to 24 s.", "Together these used 12 vCPU-minutes."]}}